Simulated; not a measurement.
{"formula": "Ta8VGa2", "space_group": "C2/m", "property": "optical response and colour of a metal", "method": {"name": "r²SCAN", "program": "dft", "known_error": "In our tests on 21 metals, its reflectance near 633 nm missed the measured one by 4 percentage points in the median, but by 19 to 28 in copper, TiN and AuAl₂, and in an earlier test by 38 in VN."}, "notes": ["The spectrum is that of independent particles, without local fields or spin–orbit coupling. The free electrons' damping isn't calculated, but taken as 0.1 eV. The transitions between bands are smeared by 0.1 eV, and their lifetimes, which would smooth peaks and dips, are left out.", "A reflectance is a flat surface's at normal incidence, and the colour is that of its mirror reflection in daylight. They and ε are means over polarisations. The film is free-standing and has that mean ε, and the sunlight is AM1.5G. The sphere is far smaller than the wavelength, and a value for a range is a mean over photon energy.", "The lowest plasmon is taken as the first energy at which ε₁ rises through zero with an ε₂ under 2, or under 5 if that zero is sharp. The strongest peak of energy loss can lie far higher. Over 8 eV ε₁ often grazes zero, so the plasmon can be many eV wide, and another zero could have counted. Its energy hasn't been tested against measurement."], "structure": {"cell": {"a": 13.326, "b": 4.644, "c": 7.175, "beta": 122.13}, "sites": [["Ta", "4i", 0.0953, 0, 0.4387], ["Ta", "4i", 0.1754, 0, 0.8938], ["Ta", "4i", 0.3635, 0, 0.8114], ["Ta", "4i", 0.4587, 0, 0.2717], ["V", "2a", 0, 0, 0], ["Ga", "4i", 0.2775, 0, 0.3422]], "relaxed_in": "r²SCAN", "starting_structure": "a calculated one from the Alexandria database"}, "values": {"unscreened_plasma_energy_of_free_electrons_eV": 2.8, "least_unscreened_plasma_energy_over_polarisations_eV": 2.6, "polarisation_of_plasmon_and_onset": "in the direction in which the crystal conducts best", "lowest_plasmon_eV": 20.86, "interband_onset_eV": null, "reflectance_percent": {"450 nm": 51, "550 nm": 55, "633 nm": 58, "650 nm": 58}, "permittivity_at_633_nm": {"ε1": 0.25, "ε2": 26}, "interband_ε2": {"0.5 eV": 92, "0.75 eV": 63, "1 eV": 48, "1.25 eV": 38, "1.5 eV": 32, "2 eV": 25, "3 eV": 17, "5 eV": 14}, "colour_CIELAB": {"L*": 79, "a*": 1, "b*": 4, "C*": 4}, "sunlight_absorbed_by_an_opaque_piece_percent": 40, "daylight_through_a_10_nm_film_percent": 19, "width_of_hyperbolic_range_eV": 0.0, "absorption_of_a_small_sphere_in_water_um2_per_um3": {"400 to 700 nm": 12, "700 to 1350 nm": 4.1}, "mean_interband_ε2_from_800_to_2500_nm": 51}, "ground_state": {"method": "r²SCAN", "program": "dft", "energy_above_hull_meV_per_atom": 102, "magnetic_order": "none"}, "notes_on_the_results": {"notes": ["The free electrons' plasma energy is 2.80 eV (3.1 at 12° from a, 2.7 along b and 2.6 at 20° from c). The plasmon is given for light polarised in the direction in which the crystal conducts best. That polarisation's ε₁ first rises through zero at 2.70 eV, but with an ε₂ of 18 that is too damped to count as a plasmon. The lowest zero that is sharp, or has little loss, is the plasmon at 20.86 eV.", "For light polarised in the direction in which the crystal conducts best, the ε₂ of the transitions between bands is already over 1 at 0.3 eV, the lowest energy that is looked at, so no onset is given. A clear window, in which it stays under 1 just above the plasmon, is looked for only where the plasmon lies under 5 eV.", "At 633 nm, by axis, ε is −1.7 + 24i at 13° from a, 0.37 + 28i along b and 2.0 + 26i at 45° from c.", "The absorption of a small sphere of it in water has no strong, clear peak between 0.5 and 5 eV, but rises to 36 μm² per μm³ by 5 eV. The sphere's plasmon needs ε₁ near −3.5 and a small ε₂.", "From 1.26 eV to 2.73 eV, ε₁ is negative for one polarisation and positive for another, and that is the widest of several such stretches. But to count as hyperbolic it has to be larger in size than ε₂ in both, and no such range is 0.05 eV wide. Within that stretch it comes nearest at 1.44 eV, where ε is −5.1 + 35i at 50° from a and 4.4 + 31i along b."]}, "run_times": {"this_property": ["r²SCAN single point with independent-particle optics (11 atoms, 320 k-points, 80-point k-mesh for the optics, 173 bands, k·p interpolation between the k-points): 21 s on 16 vCPUs (AMD EPYC)."]}}